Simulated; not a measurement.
{"formula": "AgHBr", "space_group": "Fmmm", "property": "electric field gradients and quadrupole couplings", "method": {"name": "r²SCAN+rVV10", "program": "dft", "known_error": "In our tests on 74 crystals, 83 quadrupole couplings of various elements lay typically 10% from the measured ones, and within 25% four times in five, though small ones can be far off."}, "notes": ["The gradients are for atoms at rest. Vzz is the tensor's principal value of largest size. A coupling is the size of eQVzz/h, for the isotope's tabulated quadrupole moment Q (Stone, IAEA, INDC(NDS)-0833, 2021).", "Our tests had no ²H.", "The remaining notes are on the crystal's structure and ground state.", "r²SCAN+rVV10 puts Cu's and Ag's filled d levels too high, so such a compound's gap is typically 1 to 2 eV too narrow, and can close."], "values": {"sites": {"Ag": {"Vzz_1e21_V_per_m2": -1.97, "asymmetry": 0.01}, "H": {"Vzz_1e21_V_per_m2": 3.22, "asymmetry": 0.0, "isotope": "2H", "quadrupole_coupling_size_MHz": 0.222, "highest_NQR_line_MHz": 0.167}, "Br": {"Vzz_1e21_V_per_m2": 10.6, "asymmetry": 0.02, "Vzz_axis": "along c", "isotope": "79Br", "quadrupole_coupling_size_MHz": 79.2, "highest_NQR_line_MHz": 39.6}}}, "structure": {"cell": {"a": 5.974, "b": 6.001, "c": 14.435}, "sites": [["Ag", "8f", 0.25, 0.25, 0.25], ["H", "8g", 0.0624, 0, 0], ["Br", "8i", 0, 0, 0.3717]], "relaxed_in": "r²SCAN+rVV10", "starting_structure": "a calculated one from the Open Quantum Materials Database"}, "ground_state": {"method": "r²SCAN+rVV10", "program": "dft", "energy_above_hull_meV_per_atom": 59, "magnetic_order": "none"}, "notes_on_the_results": {"notes": ["By Löwdin's projections, Br's p orbital along the axis of Vzz holds 1.78 electrons, and the two across it 1.85 each on average. These counts move charge from anions to cations, so they compare only between sites with like neighbours, and to about 0.03 electron. In our tests an imbalance of under 0.2 electron followed the gradient poorly."]}, "run_times": {"this_property": ["r²SCAN+rVV10 single point with electric field gradients (6 atoms, 320 k-points): 13 s on 4 vCPUs (Intel Xeon).", "r²SCAN+rVV10 single point (6 atoms, 320 k-points): 22 s on 4 vCPUs (Intel Xeon).", "Together these used 2.3 vCPU-minutes."]}}